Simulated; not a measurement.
{"series": "Core levels of the products of the adsorption of the compounds MF6 on bare Mo(110)", "what_changes": "the central atom M", "about": "These values are gathered from the members' own records, and the series may have further members that aren't given here. A pair of members is compared in the methods that have both. The methods disagree on it if two put it in opposite orders, each by more than any stated margin, and it's otherwise too close to tell if one is within that margin. Signs are counted likewise. A percentage is null where the mean size is within the margin. Agreement between methods doesn't show that they're right.", "quantities": [{"quantity": "shift of the named atom's line from the free molecule's, in eV", "methods_and_checks": ["Plane-wave PAW DFT in VASP 6.6.1, as the difference of total energies with and without a core hole, corrected on a surface for the hole's periodic images. Each functional takes the same structure, which r²SCAN+rVV10 in our DFT code relaxed, mostly from a learned potential's proposal. Each element's binding energies are tied to one measured line, so the functionals' agreement on their size shows little, and it's their changes between members that test them. The runs have a frozen core, and on our test molecules r²SCAN's 2p shifts of Al, Si, P and S were on average 6 to 7% larger than all-electron PySCF's, by up to 0.6 eV, and some metals' were off by as large a share or more. A small shift whose initial- and final-state parts nearly cancel can be off by a larger one. A member with unlike atoms of an element gives the sort that its note names. Unless the quantity names an element, that atom can be of another element from one member to the next, as the one that binds comes first. Outside metals each face has its own zero, its vacuum level, so a change of binding energy between faces includes that of their potentials, and spectra wouldn't show it as it stands. Members can differ in their site and coverage, and their own records have the known errors."], "members": [{"member": "SF6", "note": "2p3/2 of S, bonded to 4 Mo of the surface; counted from free SF6's S bonded to 6 F; its sort is unchecked against measurements", "r²SCAN": -13.93, "RPBE": -13.48, "PBEsol": -13.09}, {"member": "MoF6", "note": "3d5/2 of Mo in F4Mo, bonded to 4 F, and to Mo of the surface; counted from free MoF6's Mo bonded to 6 F; its sort is unchecked against measurements", "r²SCAN": -10.08, "RPBE": -9.6, "PBEsol": -9.27}], "agreement": {"margin": 0.1, "all methods": {"on_each_member's_sign": {"agree": 2, "disagree": 0}, "on_each_pair's_order": {"agree": 1, "disagree": 0}}, "RPBE against r²SCAN": {"on_each_member's_sign": {"agree": 2, "disagree": 0}, "on_each_pair's_order": {"agree": 1, "disagree": 0}, "mean_difference": 0.465, "mean_absolute_difference_as_percent_of_the_mean_size": 3.9, "mean_absolute_difference_in_changes_between_members_as_percent_of_their_mean_size": 0.8}, "PBEsol against r²SCAN": {"on_each_member's_sign": {"agree": 2, "disagree": 0}, "on_each_pair's_order": {"agree": 1, "disagree": 0}, "mean_difference": 0.825, "mean_absolute_difference_as_percent_of_the_mean_size": 6.9, "mean_absolute_difference_in_changes_between_members_as_percent_of_their_mean_size": 0.8}}}, {"quantity": "F 1s binding energy from the Fermi level, in eV", "methods_and_checks": ["Plane-wave PAW DFT in VASP 6.6.1, as the difference of total energies with and without a core hole, corrected on a surface for the hole's periodic images. Each functional takes the same structure, which r²SCAN+rVV10 in our DFT code relaxed, mostly from a learned potential's proposal. Each element's binding energies are tied to one measured line, so the functionals' agreement on their size shows little, and it's their changes between members that test them. The runs have a frozen core, and on our test molecules r²SCAN's 2p shifts of Al, Si, P and S were on average 6 to 7% larger than all-electron PySCF's, by up to 0.6 eV, and some metals' were off by as large a share or more. A small shift whose initial- and final-state parts nearly cancel can be off by a larger one. A member with unlike atoms of an element gives the sort that its note names. Unless the quantity names an element, that atom can be of another element from one member to the next, as the one that binds comes first. Outside metals each face has its own zero, its vacuum level, so a change of binding energy between faces includes that of their potentials, and spectra wouldn't show it as it stands. Members can differ in their site and coverage, and their own records have the known errors."], "members": [{"member": "SF6", "note": "1s of F, bonded to 3 Mo of the surface; its sort is unchecked against measurements", "r²SCAN": 684.66, "RPBE": 684.6, "PBEsol": 684.73}, {"member": "MoF6", "note": "1s of F, bonded to 3 Mo of the surface; its sort is unchecked against measurements", "r²SCAN": 684.65, "RPBE": 684.6, "PBEsol": 684.73}], "agreement": {"margin": 0.1, "all methods": {"on_each_member's_sign": {"agree": 2, "disagree": 0}, "on_each_pair's_order": {"agree": 0, "disagree": 0, "too_close_to_tell": 1}}, "RPBE against r²SCAN": {"on_each_member's_sign": {"agree": 2, "disagree": 0}, "on_each_pair's_order": {"agree": 0, "disagree": 0, "too_close_to_tell": 1}, "mean_difference": -0.055, "mean_absolute_difference_as_percent_of_the_mean_size": 0.0, "mean_absolute_difference_in_changes_between_members_as_percent_of_their_mean_size": null}, "PBEsol against r²SCAN": {"on_each_member's_sign": {"agree": 2, "disagree": 0}, "on_each_pair's_order": {"agree": 0, "disagree": 0, "too_close_to_tell": 1}, "mean_difference": 0.075, "mean_absolute_difference_as_percent_of_the_mean_size": 0.0, "mean_absolute_difference_in_changes_between_members_as_percent_of_their_mean_size": null}}}, {"quantity": "shift from the substrate's own line, of a surface atom that the species has changed, in eV", "methods_and_checks": ["Plane-wave PAW DFT in VASP 6.6.1, as the difference of total energies with and without a core hole, corrected on a surface for the hole's periodic images. Each functional takes the same structure, which r²SCAN+rVV10 in our DFT code relaxed, mostly from a learned potential's proposal. Each element's binding energies are tied to one measured line, so the functionals' agreement on their size shows little, and it's their changes between members that test them. The runs have a frozen core, and on our test molecules r²SCAN's 2p shifts of Al, Si, P and S were on average 6 to 7% larger than all-electron PySCF's, by up to 0.6 eV, and some metals' were off by as large a share or more. A small shift whose initial- and final-state parts nearly cancel can be off by a larger one. A member with unlike atoms of an element gives the sort that its note names. Unless the quantity names an element, that atom can be of another element from one member to the next, as the one that binds comes first. Outside metals each face has its own zero, its vacuum level, so a change of binding energy between faces includes that of their potentials, and spectra wouldn't show it as it stands. Members can differ in their site and coverage, and their own records have the known errors."], "members": [{"member": "SF6", "note": "3d5/2 of surface Mo bonded to 10 Mo, and to 2 F of the species; its sort is unchecked against measurements", "r²SCAN": 0.09, "RPBE": 0.07, "PBEsol": 0.08}, {"member": "MoF6", "note": "3d5/2 of surface Mo bonded to 10 Mo, and to F of the species; its sort is unchecked against measurements", "r²SCAN": -0.11, "RPBE": -0.13, "PBEsol": -0.11}], "agreement": {"margin": 0.1, "all methods": {"on_each_member's_sign": {"agree": 1, "disagree": 0, "too_close_to_tell": 1}, "on_each_pair's_order": {"agree": 1, "disagree": 0}}, "RPBE against r²SCAN": {"on_each_member's_sign": {"agree": 1, "disagree": 0, "too_close_to_tell": 1}, "on_each_pair's_order": {"agree": 1, "disagree": 0}, "mean_difference": -0.02, "mean_absolute_difference_as_percent_of_the_mean_size": null, "mean_absolute_difference_in_changes_between_members_as_percent_of_their_mean_size": 0.0}, "PBEsol against r²SCAN": {"on_each_member's_sign": {"agree": 1, "disagree": 0, "too_close_to_tell": 1}, "on_each_pair's_order": {"agree": 1, "disagree": 0}, "mean_difference": -0.005, "mean_absolute_difference_as_percent_of_the_mean_size": null, "mean_absolute_difference_in_changes_between_members_as_percent_of_their_mean_size": 5.0}}}]}